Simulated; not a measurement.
{"formula": "Cs2LiRuI6", "space_group": "P-3m1", "property": "magnetic ordering temperature, exchange couplings and magnons", "method": {"name": "r²SCAN+rVV10 fit to collinear orders' energies, with a classical Monte Carlo", "program": "The DFT code and UppASD 6.0.2", "known_error": "On insulators in our tests, it came within a quarter of the measured ordering temperature for 8 of 17, and was mostly too high."}, "notes": ["These values belong to the calculated collinear order, which may well not be the real one, and another order would have others.", "The couplings are from the energies of collinear orders, with the relaxed crystal held. 10 runs were made, in cells of up to 40 atoms. The k-meshes have 18 to 36 points. The order's distortion, which is averaged out of the structure, is left out of these runs too. It lowers the calculated order, so the model can understate that order's stability and its ordering temperature.", "The Curie–Weiss temperature is much rougher than an ordering temperature, and can have the wrong sign where couplings compete.", "With the same couplings, quantum spins S would have mean-field and Curie–Weiss temperatures (S + 1)/S times as large as these classical ones.", "The values leave out spin–orbit coupling.", "The remaining notes are on the crystal's structure and ground state.", "Without a U, the gap in r²SCAN+rVV10 of a compound with moments on an open d shell can be several times too narrow.", "The magnetic orders were compared without spin–orbit coupling, which is strong on Ru, and can change which is lowest.", "r²SCAN+rVV10 can choose the wrong magnetic order, or give one to a crystal that really has none."], "caution": "Some of these results are doubtful; see the notes after them.", "structure": {"cell": {"a": 7.991, "c": 6.818}, "sites": [["Cs", "2d", "1/3", "2/3", 0.2559], ["Li", "1a", 0, 0, 0], ["Ru", "1b", 0, 0, 0.5], ["I", "6i", 0.1618, 0.8382, 0.7293]], "relaxed_in": "r²SCAN+rVV10", "starting_structure": "a calculated one, made by putting other elements into a structure from the Materials Project or the Crystallography Open Database and relaxing it with the learned potential PET-OMat"}, "values": {"neel_temperature_K": null}, "ground_state": {"method": "r²SCAN+rVV10", "program": "dft", "energy_above_hull_meV_per_atom": 2, "magnetic_order": "antiferromagnetic", "kind_of_order_is_decided_in_this_method": false}, "notes_on_the_results": {"notes": ["Those differ slightly, which adds to the error of any difference between the runs, and can by itself fail a check.", "The fit is too poor for any of the figures below to be given as a value. Such a misfit comes from couplings of more than two spins, from orbitals that are filled differently in different orders, or from longer couplings than could be fitted.", "They are fitted to E = −Σ J e·e over pairs of unit vectors, so a positive J favours parallel spins. There are 2 couplings, out to 8.0 Å, which take in those of longer bonds. Of the couplings, 1 is too small to tell from none, and taken as none. The fit misses the energies by 23 meV per spin, where those energies span 78 meV per spin. The spins are Ru 1.0 μB, by the orders' net moments.", "The chief couplings in meV, each with the first atom's number of such neighbours and how their spins lie: Ru–Ru +12.0 (2 at 6.82 Å, opposed).", "All of one atom's couplings add up to: Ru −23.9 meV. In such a sum each counts as positive where it favours this order. In the model, parallel spins lie 24 meV per spin below this order, with the structure held.", "Cooled in UppASD, the model ends in a spiral or canted state, 24 meV per spin below this order. In that state the Ru–Ru pairs at 6.82 Å that are opposed in this order have a mean cosine of +1.00. The gain is under twice what the fit misses its own energies by, so it doesn't show which state is really lower.", "In a classical Monte Carlo (UppASD) it is disordered even at a twenty-fifth of the 92 K of mean field, so no ordering temperature or magnons are given. Its couplings of over a twentieth of the strongest join the spins only into chains. The Curie–Weiss temperature is +92 K for these classical spins.", "The remaining notes are on the crystal's structure and ground state.", "The magnetic order is undecided, since the states that were compared may fill their orbitals differently.", "In its magnetic order, a distortion strains the crystal by up to 0.8% and shifts atoms by up to 0.03 Å, which is averaged out in the structure that is given.", "The ground state's band edges weren't searched for again with spin–orbit coupling, so its gap with that may be too wide."]}, "run_times": {"this_property": ["r²SCAN+rVV10 single point, 9 runs (spin-polarised): from 14 s (20 atoms, 36 k-points) to 2.5 min (40 atoms, 18 k-points) on 16 vCPUs (Intel Xeon), summing to 9.6 min.", "r²SCAN+rVV10 single point (20 atoms, 36 k-points, spin-polarised): 53 s on 16 vCPUs (Intel Xeon).", "UppASD, classical Heisenberg Monte Carlo temperature scan with the model's ground state (2 spins and 2 couplings per cell, supercells of some thousands of spins): 25 s on 16 vCPUs (AMD EPYC).", "Together these used 2.9 vCPU-hours."]}}